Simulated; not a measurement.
{"formula": "TlYCu2F8", "space_group": "I422", "property": "relaxed structure and formation energy", "method": {"name": "r²SCAN", "program": "our DFT code", "known_error": "On oxides and halides in our tests, it missed measured formation enthalpies by 0.07 eV per atom and volumes by 1% on average. Its competing phases and elements may have used any of our builds. Put on one zero, their energies agreed within 0.13 meV per atom in nine of ten, but about one magnetic run in fifty ended in another state."}, "notes": ["A learned potential took the relaxation's first steps, and DFT finished it. No distortion of lower symmetry was looked for, except any that an order of spins or orbitals brings, so the crystal may be unstable against one.", "The values with spin–orbit coupling rest on a further run, with no atom moved and the spins started along c. All the others leave it out. In our tests on six compounds, our DFT code and VASP differed by 0.01 eV per atom on average in the coupling's effect on the formation energy.", "The hull is built from a list of measured and predicted phases of these elements, in the same method. Most of those were relaxed by a learned potential and then loosely by DFT, which in a few left the potential's cell as it was.", "In our tests the cohesive energies of 22 transition metals missed by 0.4 eV per atom on average, and a compound carries its elements' errors in proportion.", "Without spin–orbit coupling, which lowers free atoms of Tl, Pb, Bi and Po, the cohesive energy is too high.", "Through its 8 F, Tl shares edges with 4 Y, and corners with 8 Cu. Through its 8 F, Y shares edges with 4 Tl, and corners with 8 Cu. Through its 4 F, Cu shares corners with 4 Tl and 4 Y.", "Our list of phases has no other structure of this formula, so none was compared.", "Its gap is called direct or indirect in the zone of the magnetic cell, which is twice as large as the crystal's primitive cell and folds its bands.", "r²SCAN can choose the wrong magnetic order, or give one to a crystal that really has none."], "caution": "Some of these results are doubtful; see the notes after them.", "structure": {"cell": {"a": 5.823, "c": 10.16}, "sites": [["Tl", "2a", 0, 0, 0], ["Y", "2b", 0, 0, 0.5], ["Cu", "4d", 0, 0.5, 0.25], ["F", "16k", 0.1287, 0.3006, 0.6235]], "relaxed_in": "r²SCAN", "before_relaxation": {"source": "a calculated one, made by putting other elements into a structure from the Materials Project or the Crystallography Open Database and relaxing it with the learned potential PET-OMat", "space_group": "I422", "cell": {"a": 5.901, "c": 10.267}, "sites": [["Tl", "2a", 0, 0, 0], ["Y", "2b", 0, 0, 0.5], ["Cu", "4d", 0, 0.5, 0.25], ["F", "16k", 0.1282, 0.2998, 0.6229]]}}, "values": {"formation_energy_eV_per_atom": -2.712, "energy_above_hull_meV_per_atom": 37, "cohesive_energy_eV_per_atom": 4.46, "band_gap_eV": 1.92, "gap_is_direct": true, "least_direct_gap_eV": 1.92, "density_g_per_cm3": 5.52, "volume_Å3_per_atom": 14.35, "magnetic_order": "antiferromagnetic", "kind_of_order_is_decided_in_this_method": true, "net_moment_μB_per_formula_unit": 0.0, "formation_energy_with_spin_orbit_eV_per_atom": -2.696, "band_gap_with_spin_orbit_eV": 1.9, "dimensions_of_bonding": 3, "is_polar": false, "nearest_neighbours_Å": {"Cu–F": 1.89, "Y–F": 2.28, "Tl–F": 2.76}, "neighbours": {"Tl": "8 F at 2.76 Å", "Y": "8 F at 2.28 Å [YF₈ square antiprism]", "Cu": "4 F at 1.89 Å [CuF₄, with angles of 89, 94 and 162°]", "F": "1 Cu at 1.89 Å, 1 Y at 2.28 Å and 1 Tl at 2.76 Å"}, "shortest_distances_of_other_pairs_Å": {"Tl–Cu": 3.86, "Y–Cu": 3.86}, "lowest_mixture_of_other_formulas": [{"formula": "TlCuF3", "space_group": "I4/mcm", "share_of_atoms": 0.417, "formation_energy_eV_per_atom": -1.91, "structure_is_from": "our own calculations"}, {"formula": "YF3", "space_group": "Pnma", "share_of_atoms": 0.333, "formation_energy_eV_per_atom": -4.486, "structure_is_from": "the Materials Project"}, {"formula": "CuF2", "space_group": "P2_1/c", "share_of_atoms": 0.25, "formation_energy_eV_per_atom": -1.833, "structure_is_from": "the Materials Project"}], "energy_above_that_mixture_meV_per_atom": 37}, "notes_on_the_results": {"notes": ["The lowest orders that were compared lie within 1 meV per magnetic atom of each other, so in this method the crystal would order only below about 10 K, if at all, unless other pairs of spins couple more strongly.", "The formation energy is relative to hcp Tl, hcp Y (ferromagnetic in r²SCAN, unlike the real metal; the moments lower that metal by about 40 meV per Y atom), fcc Cu and F₂ molecules.", "Without a U, the gap in r²SCAN of a compound with moments on an open d shell can be several times too narrow."]}, "run_times": {"relaxation_and_ground_state": ["The learned potential PET-MAD, first guess at the structure, which DFT may not use (12 atoms): 8 s on 4 vCPUs (AMD EPYC).", "Our DFT code, r²SCAN single point, 9 runs: from 7 s (12 atoms, 32 k-points, light settings) to 28 s (24 atoms, 16 k-points, spin-polarised, light settings) on 4 vCPUs (Intel Xeon), summing to 2.8 min.", "Our DFT code, r²SCAN single point (24 atoms, 32 k-points, spin-polarised, light settings): 16 s on 16 vCPUs (Intel Xeon).", "Our DFT code, r²SCAN relaxation (12 atoms, 75 k-points, spin-polarised, 6 steps): 47 s on 4 vCPUs (Intel Xeon).", "Our DFT code, r²SCAN relaxation, 3 runs (spin-polarised, 2 steps): from 14 s (12 atoms, 245 k-points) to 37 s (24 atoms, 128 k-points) on 16 vCPUs (Intel Xeon), summing to 71 s.", "Our DFT code, r²SCAN single point with band energies, 4 runs (24 atoms, spin-polarised): from 6 s (16 k-points, bands at 13 k-points) to 49 s (128 k-points, bands at 11 k-points) on 16 vCPUs, summing to 1.9 min.", "Our DFT code, r²SCAN+SOC single point with band energies (24 atoms, 16 k-points, bands at 13 k-points): 32 s on 16 vCPUs (Intel Xeon).", "Together these used 77 vCPU-minutes."]}}